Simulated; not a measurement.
{"material": "amorphous SiO₂/largely crystalline HfO₂ with an oxide layer of 75% Ba and 25% Ge", "family": "dipole layers between amorphous silica and largely crystalline hafnia", "design": {"dopant": "Ba", "codopant": "Ge", "share": 25}, "added_cations_1e14_per_cm2": {"Ba": 5.44, "Ge": 1.81}, "method": "Learned potentials made this structure. NEP89 quenched the two films, and PET-MAD relaxed them, and then, with every mass set to 25 u, melted the middle of the stack at 5000 K, held it at 3200 K for 4.5 ps, cooled it to 1400 K in 9 ps and then to 100 K, and relaxed it. r²SCAN at 500 eV (PAW, Γ point, dipole correction) then relaxed it for up to 12 steps, towards 0.12 eV/Å. Atoms tagged 0 stayed where the potentials put them, and those tagged 2 moved as one body. The undoped stacks' and crystalline oxides' values were calculated beforehand in the DFT code, with the same PAW files. A threshold shift is the vacuum step of a blank, which is the same stack with a layer of HfO₂, less this stack's.", "check_against_measurements": "This method missed its check: for six elements, differences between mean shifts were 0.32 V off, where 0.25 was allowed and predicting no change gives 0.44. That supports a large change's direction, and not its size. The other quantities are unchecked. No measured shift was compared for Ba. No measured shift was compared for Ge.", "limits": "There is no silicon channel, gate metal or fixed charge, and the layer was put at the interface by hand. The potentials have no explicit long-range electrostatics. PET-MAD's energies favour large dipoles more than r²SCAN's do, so it probably exaggerates differences between layers. The slab's free faces can set its gap. The melt's height is fixed by an assumed volume for each oxide, which the added thickness mostly repeats.", "note": "This is one small glass. Its step scatters from glass to glass by 0.6 to 1.2 V, depending on the layer, so only the mean of many is a prediction. A state's shares are as the DFT code divides it among the atoms, and another division would give other shares.", "zero_of_the_shifts": "The blank only adds HfO₂ to HfO₂, which should shift nothing, yet its vacuum step lies 0.26 ± 0.05 V from that of the stack with no layer, for an unknown cause. So the zero of these shifts is unsure by about that much, and those from the blank were mostly more negative than the measured ones.", "threshold_shift_of_all_cells_V": {"mean": -1.152, "standard_error": 0.093, "cells": 126, "mean_from_the_stack_with_no_layer": -0.889}, "r2SCAN": {"vacuum_step_hafnia_less_silica_eV": -0.287, "slab_gap_eV": 3.848, "highest_filled_state_shares": {"Si": 0.0, "O": 0.95, "Hf": 0.04, "Ge": 0.0, "Ba": 0.0}, "lowest_empty_state_shares": {"Si": 0.05, "O": 0.64, "Hf": 0.12, "Ge": 0.05, "Ba": 0.14}, "threshold_shift_V": -1.186, "largest_force_left_eV_per_angstrom": 0.055, "dopants": {"Ba": {"effective_coordination_number": 5.6, "oxygen_bond_angstrom": 2.731, "share_of_its_oxygens_on_Si": 0.31, "share_of_its_oxygens_on_Hf": 0.66}, "Ge": {"effective_coordination_number": 4.4, "oxygen_bond_angstrom": 1.787, "share_of_its_oxygens_on_Si": 0.5, "share_of_its_oxygens_on_Hf": 0.25}}, "Si_O_Si_bridges": 43, "oxygens_on_one_Si": 10, "O_O_bonds": 0}, "structure_from_the_learned_potentials": {"cell_angstrom": [10.5, 10.5, 30.0], "elements": "Si Si O O O O O Si O O Si O O O Si O O O Si O O Si Si O O O O Si O O O O Si O Si O Si O Si O O O O O Si O Si Si Si O O Si Si O O O O O O Si O O O O O Si O Si Si O Si O O O O Hf O Hf Hf Hf O O O O O O Hf Hf Hf O O O Hf Hf Hf O O O O O Hf O O O O Hf Hf O O Hf O Hf O O O Hf Hf O O O Hf Hf O O Hf O Hf Hf O Hf O Hf O O O O O O O O O O O O O O Ge O Ba Ba O Ge O O Ba Ba O Ba Ba O O O", "tags": "000111010100000011001001000110110001111011011111100000000101101100010110222122122112112112122112112122221111222212121212121111222122111111112222111111111111111111", "positions_angstrom": [[7.484, 8.54, 6.417], [7.099, 0.85, 6.406], [1.597, 6.34, 6.075], [5.8, 1.999, 14.529], [6.168, 3.388, 12.17], [0.662, 0.561, 11.312], [4.735, 9.194, 9.084], [7.051, 9.976, 11.412], [6.748, 2.186, 5.539], [10.486, 8.544, 11.498], [2.865, 2.581, 6.542], [6.34, 3.605, 7.65], [8.898, 7.745, 6.464], [1.711, 3.65, 6.105], [1.023, 4.974, 6.716], [5.766, 0.5, 7.305], [2.641, 1.423, 15.509], [5.798, 4.587, 14.471], [5.43, 6.338, 6.181], [4.28, 2.982, 5.902], [7.668, 2.772, 9.943], [6.027, 9.98, 8.556], [9.657, 0.68, 8.236], [8.07, 2.985, 13.909], [5.428, 6.012, 7.796], [2.886, 7.628, 8.032], [1.308, 4.886, 8.318], [2.864, 0.368, 14.33], [1.163, 6.116, 10.704], [9.919, 5.189, 6.525], [6.678, 0.098, 9.928], [9.492, 2.978, 11.655], [6.574, 5.019, 8.433], [10.076, 2.051, 9.03], [5.82, 3.424, 6.109], [2.28, 2.848, 10.807], [6.447, 3.317, 13.776], [4.369, 10.269, 14.233], [2.101, 1.29, 11.413], [6.456, 7.503, 5.751], [3.239, 0.777, 10.351], [9.694, 4.614, 9.723], [7.07, 8.876, 7.965], [2.543, 1.237, 12.96], [6.292, 3.366, 10.573], [6.317, 4.905, 10.023], [9.385, 3.7, 13.135], [5.863, 0.41, 14.148], [10.007, 9.965, 10.899], [3.097, 2.569, 8.142], [2.08, 8.963, 5.946], [1.762, 10.338, 6.776], [2.645, 7.499, 6.427], [8.332, 1.097, 7.426], [2.472, 10.2, 8.22], [7.482, 9.965, 5.605], [10.321, 6.966, 8.475], [2.575, 8.626, 10.436], [4.007, 6.961, 5.738], [0.378, 5.674, 9.368], [6.369, 0.382, 12.613], [2.395, 1.121, 6.021], [9.661, 9.984, 9.33], [4.944, 2.705, 9.996], [0.201, 0.15, 7.105], [9.241, 6.435, 7.354], [7.943, 5.784, 8.045], [9.272, 3.085, 10.059], [3.154, 8.936, 8.954], [8.661, 10.387, 11.687], [3.432, 2.288, 9.687], [5.884, 4.93, 5.453], [5.683, 4.174, 22.53], [5.685, 7.674, 22.524], [8.211, 0.68, 22.725], [2.464, 7.698, 20.222], [8.208, 7.679, 22.722], [4.427, 0.674, 24.108], [8.127, 0.613, 20.076], [9.676, 4.176, 24.12], [2.957, 7.671, 22.715], [6.993, 9.496, 20.872], [9.316, 10.056, 16.691], [0.436, 0.687, 22.526], [9.034, 5.298, 13.182], [2.039, 5.875, 20.963], [4.428, 4.172, 24.113], [1.067, 6.121, 17.366], [7.87, 8.739, 16.285], [5.716, 2.426, 24.488], [0.758, 6.502, 14.993], [0.432, 4.174, 22.537], [9.677, 7.677, 24.109], [8.401, 5.917, 17.834], [1.436, 2.435, 16.814], [3.277, 2.42, 24.542], [2.107, 9.567, 20.822], [6.936, 2.308, 20.847], [0.468, 9.429, 24.471], [7.19, 7.623, 18.436], [1.845, 9.425, 23.004], [0.434, 7.673, 22.526], [2.961, 0.677, 22.717], [3.278, 9.422, 24.529], [9.566, 7.49, 17.014], [0.724, 1.189, 19.939], [6.259, 4.068, 20.295], [6.992, 4.503, 18.464], [8.527, 5.932, 24.541], [9.68, 0.678, 24.111], [5.687, 0.684, 22.528], [1.841, 2.424, 23.016], [4.402, 8.025, 19.704], [5.716, 9.425, 24.475], [4.408, 3.725, 19.748], [7.093, 5.927, 23.013], [2.474, 4.173, 19.974], [8.208, 4.177, 22.734], [2.228, 7.299, 12.939], [3.278, 5.927, 24.539], [9.222, 6.405, 14.858], [7.095, 9.429, 23.012], [2.15, 2.31, 20.937], [1.687, 8.158, 16.6], [0.279, 9.302, 17.828], [9.514, 2.065, 19.878], [4.425, 7.672, 24.103], [1.84, 5.921, 23.016], [8.529, 9.428, 24.54], [6.285, 7.774, 20.205], [0.467, 5.929, 24.487], [7.092, 2.428, 23.018], [10.226, 2.041, 16.21], [1.402, 0.5, 18.116], [7.036, 0.644, 18.543], [1.843, 4.378, 16.368], [6.841, 5.939, 20.833], [2.693, 5.699, 18.517], [3.628, 6.988, 15.04], [9.86, 10.035, 19.556], [8.529, 2.427, 24.547], [5.716, 5.926, 24.48], [0.468, 2.424, 24.49], [2.957, 4.173, 22.731], [6.773, 10.125, 15.223], [7.222, 6.825, 15.888], [2.084, 7.808, 14.848], [1.385, 3.008, 18.755], [4.816, 5.641, 16.85], [2.308, 4.536, 13.739], [0.246, 3.266, 13.81], [1.509, 7.68, 11.425], [8.782, 8.351, 14.532], [1.842, 9.589, 14.351], [4.377, 0.636, 20.348], [7.928, 2.377, 16.886], [8.966, 4.938, 16.195], [9.872, 0.449, 14.193], [5.751, 7.073, 13.324], [1.028, 7.742, 18.917], [6.735, 8.457, 11.611], [10.139, 5.424, 18.57]]}, "structure_after_r2SCAN": {"cell_angstrom": [10.5, 10.5, 30.0], "elements": "Si Si O O O O O Si O O Si O O O Si O O O Si O O Si Si O O O O Si O O O O Si O Si O Si O Si O O O O O Si O Si Si Si O O Si Si O O O O O O Si O O O O O Si O Si Si O Si O O O O Hf O Hf Hf Hf O O O O O O Hf Hf Hf O O O Hf Hf Hf O O O O O Hf O O O O Hf Hf O O Hf O Hf O O O Hf Hf O O O Hf Hf O O Hf O Hf Hf O Hf O Hf O O O O O O O O O O O O O O Ge O Ba Ba O Ge O O Ba Ba O Ba Ba O O O", "tags": "000111010100000011001001000110110001111011011111100000000101101100010110222122122112112112122112112122221111222212121212121111222122111111112222111111111111111111", "positions_angstrom": [[7.484, 8.54, 6.417], [7.099, 0.85, 6.406], [1.597, 6.34, 6.075], [6.008, 1.917, 14.511], [6.233, 3.296, 12.15], [0.748, 0.529, 11.299], [4.735, 9.194, 9.084], [7.145, 9.938, 11.362], [6.748, 2.186, 5.539], [10.525, 8.528, 11.482], [2.865, 2.581, 6.542], [6.34, 3.605, 7.65], [8.898, 7.745, 6.464], [1.711, 3.65, 6.105], [1.023, 4.974, 6.716], [5.766, 0.5, 7.305], [2.801, 1.387, 15.409], [5.997, 4.514, 14.451], [5.43, 6.338, 6.181], [4.28, 2.982, 5.902], [7.706, 2.76, 9.92], [6.027, 9.98, 8.556], [9.657, 0.68, 8.236], [8.235, 2.95, 13.844], [5.428, 6.012, 7.796], [2.886, 7.628, 8.032], [1.308, 4.886, 8.318], [3.046, 0.296, 14.273], [1.183, 6.108, 10.68], [9.919, 5.189, 6.525], [6.701, 0.106, 9.91], [9.588, 2.954, 11.616], [6.574, 5.019, 8.433], [10.076, 2.051, 9.03], [5.82, 3.424, 6.109], [2.338, 2.816, 10.808], [6.61, 3.242, 13.736], [4.549, 10.201, 14.292], [2.193, 1.244, 11.388], [6.456, 7.503, 5.751], [3.309, 0.756, 10.291], [9.685, 4.624, 9.707], [7.07, 8.876, 7.965], [2.741, 1.136, 12.887], [6.334, 3.335, 10.556], [6.345, 4.884, 10.024], [9.57, 3.659, 13.1], [6.045, 0.318, 14.161], [10.069, 9.958, 10.887], [3.097, 2.569, 8.142], [2.08, 8.963, 5.946], [1.762, 10.338, 6.776], [2.645, 7.499, 6.427], [8.332, 1.097, 7.426], [2.472, 10.2, 8.22], [7.482, 9.965, 5.605], [10.321, 6.966, 8.475], [2.566, 8.643, 10.421], [4.007, 6.961, 5.738], [0.374, 5.674, 9.367], [6.436, 0.257, 12.598], [2.395, 1.121, 6.021], [9.697, 9.977, 9.32], [4.979, 2.712, 9.959], [0.201, 0.15, 7.105], [9.241, 6.435, 7.354], [7.943, 5.784, 8.045], [9.299, 3.088, 10.049], [3.154, 8.936, 8.954], [8.73, 10.412, 11.66], [3.47, 2.281, 9.674], [5.884, 4.93, 5.453], [6.355, 4.154, 22.37], [6.357, 7.654, 22.363], [8.883, 0.66, 22.564], [2.923, 7.671, 20.044], [8.88, 7.658, 22.561], [5.099, 0.654, 23.947], [8.655, 0.591, 19.956], [10.348, 4.156, 23.959], [3.629, 7.651, 22.554], [7.571, 9.454, 20.724], [9.669, 9.957, 16.594], [1.108, 0.667, 22.366], [9.265, 5.26, 13.155], [2.635, 5.861, 20.82], [5.1, 4.152, 23.952], [1.435, 6.082, 17.256], [8.167, 8.69, 16.292], [6.388, 2.406, 24.327], [1.059, 6.43, 14.935], [1.104, 4.154, 22.376], [10.349, 7.657, 23.948], [8.804, 5.866, 17.802], [1.663, 2.391, 16.765], [3.949, 2.4, 24.382], [2.651, 9.573, 20.644], [7.49, 2.323, 20.68], [1.14, 9.409, 24.31], [7.631, 7.664, 18.302], [2.517, 9.405, 22.843], [1.106, 7.653, 22.365], [3.633, 0.657, 22.556], [3.95, 9.402, 24.368], [9.923, 7.403, 16.893], [1.286, 1.059, 19.919], [6.729, 4.058, 20.189], [7.359, 4.463, 18.321], [9.199, 5.912, 24.38], [10.352, 0.658, 23.95], [6.359, 0.664, 22.368], [2.513, 2.404, 22.856], [4.896, 7.955, 19.586], [6.388, 9.405, 24.314], [4.88, 3.735, 19.617], [7.765, 5.906, 22.852], [2.933, 4.127, 19.844], [8.88, 4.157, 22.573], [2.354, 7.244, 12.858], [3.95, 5.907, 24.378], [9.515, 6.39, 14.831], [7.767, 9.409, 22.851], [2.777, 2.245, 20.785], [2.061, 8.108, 16.491], [0.676, 9.264, 17.717], [10.108, 1.973, 20.002], [5.097, 7.651, 23.942], [2.512, 5.901, 22.855], [9.201, 9.408, 24.379], [6.776, 7.752, 20.111], [1.139, 5.909, 24.326], [7.764, 2.408, 22.858], [10.42, 2.013, 16.241], [1.802, 0.434, 17.985], [7.504, 0.639, 18.444], [2.112, 4.314, 16.268], [7.442, 5.923, 20.649], [3.093, 5.67, 18.366], [3.922, 6.924, 14.865], [10.322, 9.963, 19.46], [9.201, 2.407, 24.386], [6.388, 5.906, 24.319], [1.14, 2.404, 24.329], [3.629, 4.153, 22.57], [7.002, 10.054, 15.211], [7.51, 6.791, 15.815], [2.371, 7.741, 14.734], [1.827, 2.932, 18.685], [5.191, 5.66, 16.775], [2.545, 4.473, 13.702], [0.432, 3.164, 13.729], [1.543, 7.658, 11.414], [9.031, 8.309, 14.473], [2.033, 9.517, 14.256], [4.972, 0.628, 20.168], [8.081, 2.408, 16.714], [9.246, 4.894, 16.137], [10.084, 0.416, 14.18], [6.167, 7.04, 13.344], [1.426, 7.705, 18.814], [6.916, 8.396, 11.462], [10.552, 5.366, 18.49]]}, "run_times": ["melt and quench of 2 cells with the learned potential PET-MAD, 64 runs (162 atoms): 2,371 to 5,927 s each on 4 vCPUs (AMD EPYC, Intel Xeon).", "r²SCAN relaxation, 126 runs (162 atoms): 121 to 983 s each on 16 vCPUs (AMD EPYC, Intel Xeon).", "HSE06 single point, 4 runs (162 atoms): 377 to 1,024 s each on 16 vCPUs (AMD EPYC, Intel Xeon).", "r²SCAN relaxation (162 atoms): 635 s on 16 vCPUs (AMD EPYC)."]}